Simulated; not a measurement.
{"formula": "YTaO4", "space_group": "I4_1/a", "property": "large polarons", "method": {"name": "r²SCAN, by Fröhlich's model and Feynman's solution of it, from the band masses, the Born charges and the vibrations at Γ", "program": "dft", "known_error": "In our tests on six simple semiconductors and halides, the electrons' coupling lay within 20% of the value that follows from measurements in five (listed by Devreese, arXiv:cond-mat/0004497) and was half of it in CuCl (whose measured phonon we took from memory), and holes, edges of d or f bands and compounds of Pb, Bi or Po weren't tested."}, "notes": ["Spin–orbit coupling is left out. Where an edge is made of the levels of Ta, other than s levels, it can change that carrier's mass severalfold, and the other values change with the mass.", "Masses are in electron masses, at the polar phonons' energy from each band edge, and α is the Fröhlich coupling. The model leaves out short-range forces, which can trap a carrier whatever its α.", "Here k is in the reciprocal vectors of the cell that is given.", "The remaining notes are on the crystal's structure and ground state.", "In a wide-gap oxide of Ti, V, Nb, Ta, Mo or W, the gap in r²SCAN is typically 0 to 15% below the measured edge of absorption, by our tests."], "caution": "The crystal's structure or ground state is in some doubt; see the notes after the results.", "structure": {"origin_choice": 2, "cell": {"a": 5.198, "c": 10.96}, "sites": [["Y", "4a", 0, 0.25, 0.125], ["Ta", "4b", 0, 0.25, 0.625], ["O", "16f", 0.1793, 0.0015, 0.7156]], "relaxed_in": "r²SCAN", "starting_structure": "a guess, made by putting other elements into another crystal's structure, and relaxing or resizing it with learned potentials"}, "values": {"electron_frohlich_coupling": 5.54, "electron_polaron_binding_meV": null, "electron_polaron_mass_m_e": null, "hole_frohlich_coupling": 4.85, "hole_polaron_binding_meV": 322, "hole_polaron_mass_m_e": null, "mean_longitudinal_polar_phonon_meV": 62}, "ground_state": {"method": "r²SCAN", "program": "dft", "energy_above_hull_meV_per_atom": 15, "magnetic_order": "none"}, "notes_on_the_results": {"notes": ["ε∞ is 4.23 and ε₀ is 19.1, and 1/ε∞ − 1/ε₀, as a mean over directions, is 0.184. The longitudinal polar modes that screen most lie between 32 and 101 meV. One mean stands for them only roughly.", "Electrons, at a point near k = (0.42, 0.55, 0.08): the conductivity mass is 2.8, and α uses ⟨√m⟩² = 3.9. Summed over the polar modes, α is 5.54, and with a mean phonon of 62 meV the length √(ħ/2mω) is 4.0 Å. The polaron is bound by 380 meV, and its mass is 33. With the band's anisotropy, the coupling adds to the polaron's mass, to first order, as α = 7.55 would in a round band. By direction and band, the masses run from about 1.3 to 30 or more, so one mass stands for them only roughly. The polaron's binding and mass count as no value, since so strongly coupled a carrier may well trap itself and hop, which a large polaron's model doesn't describe. The conductivity mass and the polaron's mass are unsure, since they depend on how the band is interpolated and averaged between the calculated directions.", "Holes, at the zone-boundary point k = (0, 0, 1): the conductivity mass is 3.0, and α uses ⟨√m⟩² = 2.9, over 2 bands. Summed over the polar modes, α is 4.85, and with a mean phonon of 62 meV the length √(ħ/2mω) is 4.6 Å. The polaron is bound by 322 meV, and its mass is 12. The bands' mixing, which is left out, would make the polaron heavier. By direction and band, the masses run from about 1.4 to 15 or more, so one mass stands for them only roughly. So heavy a carrier, with so short a length, may really be a small polaron, which this model doesn't describe. The band is no ellipsoid, and by a rough estimate its warping could change the polaron's mass by over a fifth. So the polaron's mass counts as no value.", "Each band within 0.12 eV of an edge is calculated out to 0.4 Å⁻¹ from it, and interpolated smoothly between the calculated directions. The conductivity mass is from the carriers' mean squared speed in those bands, by Boltzmann's weights. Their kT is set to two fifths of the phonons' energy, so that a parabolic band's current would be carried at that energy.", "For the coupling and the range of masses, a band is taken as a parabola in each direction, which understates α and the polaron's mass where it flattens further out. Where it doesn't reach the phonons' energy, the parabola is fitted where it comes nearest to that, and is rough. In the coupling, a split-off band counts by its Boltzmann factor at 300 K, or is left out if it's over 0.04 eV away and flat in some direction. A polaron's mass is the conductivity mass times the factor that Feynman's whole solution gives for the ellipsoid that best fits its band.", "The remaining notes are on the crystal's structure and ground state.", "The crystal lies 15 meV per atom above another structure of this formula, a measured one (COD 1535553) in space group P2/c."]}, "run_times": {"this_property": ["r²SCAN DFPT Γ-point phonons, permittivity and Born charges with their ground state (12 atoms, 75 k-points, further k-points of its own for the field's response): 15 s on 16 vCPUs (AMD EPYC).", "r²SCAN single point with band energies (12 atoms, 75 k-points, bands at 393 k-points): 11 s on 16 vCPUs (AMD EPYC).", "r²SCAN single point with band energies, 2 runs (12 atoms, 75 k-points): 7 s (bands at 1 k-point) and 9 s (bands at 49 k-points) on 4 vCPUs (AMD EPYC).", "Together these used 8.0 vCPU-minutes."]}}